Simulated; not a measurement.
{"material": "GaN with Li on 16.7% of the cation sites and Ta on 16.7% of the cation sites, stress-free", "series": ["GaN with 8 Li on cation sites and 8 X on cation sites, in a cell of 48 formula units, stress-free: the element X changes", "GaN with n Li on cation sites and n Ta on cation sites, in a cell of 48 formula units, stress-free: the number n changes"], "method": "Plane-wave PAW DFT in our DFT code, with static nuclei, in a neutral periodic cell of 48 formula units, Ga32Li8Ta8N48. Structures were searched with the learned potential PET-MAD, which also proposed the steps, and relaxed on r²SCAN+rVV10's forces at the k-point (¼, ¼, ¼). Values in r²SCAN, PBEsol and LDA are each relaxed again in that functional, on its own lattice, and HSE06's are single points on the r²SCAN+rVV10 structures. Energies, gaps and charges are taken on four k-points that include Γ, after a search for lower electronic states, which also tries spin in the main method, and in the others if the gap is narrow. A gap is between the last filled and the first empty level there, a defect's included. The smooth cutoff is centred at 570 eV, or 510 eV in HSE06. The cell's size and c/a are free, and it keeps its hexagonal shape. The cations are in one fixed quasi-random arrangement. Coordinations are Hoppe's effective ones, with their weighted bond lengths. The dopants' and vacancies' sites aren't searched again in the reversed state, so it can differ in energy. Uniform reversal is a climbing elastic band on which the columns of atoms along c are held in step. The atoms are otherwise free. A barrier is its top over the starting state. That top wasn't tested for a second unstable direction, so a lower way may lie beside it. The polarisation is half the charge that a reversal moves along c, by Berry phases. Those phases, and the images' and the reversed state's energies, are at (¼, ¼, ¼). The steepest slope is the field along c at which the band's own path would run downhill throughout. Nothing is relaxed in a field, so it only estimates the intrinsic coercive field. Real films switch by nuclei and moving walls, at lower fields. The free path holds no atoms, and its barrier depends on the cell's size. It was searched with PET-MAD, on which its way between the saddles rests. The other methods have only the saddle that is highest in the main one.", "known_errors": ["The checks against measurements give mean differences, for r²SCAN+rVV10 unless another method is named. Our marks were set beforehand. A value's is in brackets, and changes between compositions or stresses have to be within 50% of their size, with 80% going the right way.", "The polarisation, against the remanent one of AlScN, AlBN, AlYN, AlGdN, GaScN and ZnMgO films: 7% off on 15 values (mark 10%); the changes are 37% off; 6 of 6 go the right way. This met our marks.", "The steepest slope of a uniform reversal's energy against its polarisation, in stress-free cells, against alloy films' coercive fields: 4.0 times as large on 9 values (mark 50%). This missed our marks. In clamped AlScN it's 6 times. Films switch by nuclei and moving walls.", "That slope's relative changes, against those of coercive fields: the changes are 39% off; 12 of 14 go the right way. This met our marks.", "Barriers have no measured values. Other dopants weren't checked, nor the effects of vacancies.", "VASP's r²SCAN+rVV10 differs by 1% on 6 barriers (of 228 meV per formula unit on average).", "In undoped crystals, on 24 barriers (of 409 meV per formula unit on average), the differences from the RPA are 3% for r²SCAN+rVV10, 4% for r²SCAN, 8% for PBEsol, 4% for LDA and 2% for HSE06.", "The free path is searched twice, the second time harder, and the lower sound one is kept. ", "Our DFT code warns that the Berry phases' mesh is coarse, but 2×2×4 k-points changed 7 polarisations by 0.2% at most.", "Another quasi-random arrangement of the dopants changed 12 uniform barriers by 4% on average, and 19 meV per formula unit at most."], "starting_state": {"r²SCAN+rVV10": {"a_A": 3.257, "c_A": 5.117, "c_over_a": 1.571, "mean_u": 0.3887, "least_and_most_buckling_of_a_column_A": [0.28, 0.68], "volume_per_cation_site_A3": 23.51, "by_element": {"Ga": {"coordination": 3.8, "bond_A": 1.938, "bader_charge_e": 1.65}, "Li": {"coordination": 3.7, "bond_A": 2.032, "bader_charge_e": 0.88}, "Ta": {"coordination": 3.9, "bond_A": 1.949, "bader_charge_e": 2.5}, "N": {"coordination": 3.8, "bond_A": 1.959, "bader_charge_e": -1.66}}}, "gap_eV": {"r²SCAN+rVV10": 0.67, "HSE06": 1.35}}, "uniform_reversal": {"by the layered hexagonal structure": {"motion": "Each buckled layer flattens, and buckles the other way.", "barrier_meV_per_formula_unit": {"r²SCAN+rVV10": 173.0, "r²SCAN": 182.7, "PBEsol": 159.2, "LDA": 159.9, "HSE06": 176.8}, "polarisation_uC_per_cm2": {"r²SCAN+rVV10": 116.3, "r²SCAN": 115.9, "PBEsol": 115.9}, "no_polarisation": {"LDA": "The gap falls under 0.15 eV on this route."}, "steepest_slope_as_a_field_there_and_back_MV_per_cm": {"r²SCAN+rVV10": [16.0, 18.1], "r²SCAN": [17.0, 19.5], "PBEsol": [14.6, 16.6]}, "reversed_state's_energy_meV_per_formula_unit": {"r²SCAN+rVV10": -6.7, "r²SCAN": -8.0, "PBEsol": -5.5, "LDA": -4.8}, "r²SCAN+rVV10": {"anions'_mean_travel_against_the_cations_A": 1.156, "effective_charge_of_an_anion_over_that_travel_e": -2.95, "images": {"charge_switched_uC_per_cm2": [0.0, 6.3, 16.1, 31.3, 54.1, 83.6, 116.1, 151.4, 182.5, 204.5, 218.4, 227.2, 232.6], "energy_meV_per_formula_unit": [0.0, 7.4, 29.0, 64.2, 109.5, 154.2, 173.2, 152.0, 105.3, 59.4, 23.3, 0.9, -6.7], "largest_force_left_eV_per_A": 0.07}}, "top": {"r²SCAN+rVV10": {"a_A": 3.383, "c_A": 4.579, "c_over_a": 1.354, "mean_u": 0.5022, "least_and_most_buckling_of_a_column_A": [-0.17, 0.21], "volume_per_cation_site_A3": 22.69, "by_element": {"Ga": {"coordination": 3.7, "bond_A": 1.959, "bader_charge_e": 1.69}, "Li": {"coordination": 4.1, "bond_A": 2.086, "bader_charge_e": 0.88}, "Ta": {"coordination": 4.1, "bond_A": 1.975, "bader_charge_e": 2.53}, "N": {"coordination": 3.9, "bond_A": 1.982, "bader_charge_e": -1.69}}}, "gap_eV": {"r²SCAN+rVV10": 0.35, "HSE06": 0.96}}}}, "lowest_free_path_found": {"search": "PET-MAD relaxed 10 paths, towards 1 reversed state. The one that was kept, by its r²SCAN+rVV10 top, began as the route by the layered hexagonal structure, taken by single columns. It has 17 high summits in PET-MAD, of which r²SCAN+rVV10 refined 2.", "barrier_meV_per_formula_unit": {"r²SCAN+rVV10": 66.5, "r²SCAN": 62.4, "PBEsol": 63.0, "LDA": 68.2, "HSE06": 61.1}, "r²SCAN+rVV10": {"barrier_eV_per_cell": 3.19, "barrier_over_the_lowest_uniform_one": 0.38, "columns_at_the_top": {"under a fifth of the way": 18, "on their way": 1, "over four fifths of the way": 5}}, "top": {"r²SCAN+rVV10": {"a_A": 3.259, "c_A": 5.2, "c_over_a": 1.595, "mean_u": 0.4323, "least_and_most_buckling_of_a_column_A": [-0.68, 0.73], "volume_per_cation_site_A3": 23.92, "by_element": {"Ga": {"coordination": 3.7, "bond_A": 1.935, "bader_charge_e": 1.65}, "Li": {"coordination": 3.6, "bond_A": 2.027, "bader_charge_e": 0.88}, "Ta": {"coordination": 3.8, "bond_A": 1.94, "bader_charge_e": 2.49}, "N": {"coordination": 3.8, "bond_A": 1.955, "bader_charge_e": -1.66}}}, "gap_eV": {"r²SCAN+rVV10": 0.76, "HSE06": 1.43}}}, "changes": {"from": "GaN, stress-free", "the barrier to uniform reversal by the layered hexagonal structure, in meV per formula unit": {"r²SCAN+rVV10": -317.2, "r²SCAN": -312.7, "PBEsol": -308.9, "LDA": -327.1, "HSE06": -312.9, "methods_agree_on_the_sign": "yes"}, "the barrier on the lowest free path found, in meV per formula unit": {"r²SCAN+rVV10": -59.7, "r²SCAN": -57.6, "PBEsol": -55.5, "LDA": -58.4, "HSE06": -55.3, "methods_agree_on_the_sign": "yes"}, "the polarisation that reverses by the layered hexagonal structure, in μC/cm²": {"r²SCAN+rVV10": -17.9, "r²SCAN": -17.6, "PBEsol": -17.8, "methods_agree_on_the_sign": "yes among these, but there is no value in LDA"}}, "r²SCAN+rVV10_structure_at_the_top_by_the_layered_hexagonal_structure": {"cell_A": [[10.148, 0.0, 0.0], [0.0, 11.718, 0.0], [0.0, 0.0, 9.159]], "fractional_positions": {"Ga": "0.9987 0.0050 0.9728; 0.1712 0.2453 0.9825; 0.0050 0.1622 0.2215; 0.9869 0.9997 0.4688; 0.1676 0.2472 0.4622; 0.0055 0.1695 0.7213; 0.1615 0.4106 0.7234; 0.9922 0.6801 0.2177; 0.1710 0.9277 0.2234; 0.0007 0.5010 0.4626; 0.9854 0.6636 0.7265; 0.1731 0.9452 0.7198; 0.3321 0.1611 0.2380; 0.4964 0.4063 0.2265; 0.4975 0.2451 0.4833; 0.3357 0.5009 0.9733; 0.5058 0.7511 0.9394; 0.4975 0.9273 0.1970; 0.5149 0.7589 0.5038; 0.5007 0.9258 0.7436; 0.8324 0.2399 0.9592; 0.6604 0.1606 0.2210; 0.6641 0.9920 0.4689; 0.8309 0.2397 0.4846; 0.6665 0.1584 0.7212; 0.8381 0.4118 0.7143; 0.6589 0.4923 0.9408; 0.8268 0.9238 0.1860; 0.6629 0.5007 0.5041; 0.8248 0.7586 0.4806; 0.6796 0.6690 0.7353; 0.8295 0.9221 0.7553", "Li": "0.1733 0.4097 0.2266; 0.3387 0.0029 0.9649; 0.3460 0.0029 0.4791; 0.3284 0.1622 0.6988; 0.5005 0.4159 0.7203; 0.3478 0.6664 0.7120; 0.6657 0.9985 0.9739; 0.8299 0.7577 0.9596", "Ta": "0.0034 0.4992 0.9844; 0.1701 0.7555 0.9428; 0.1621 0.7523 0.4982; 0.4968 0.2483 0.9389; 0.3375 0.6680 0.2202; 0.3317 0.4974 0.5006; 0.8272 0.4090 0.2305; 0.6682 0.6640 0.2089", "N": "0.9995 0.9971 0.2238; 0.1638 0.2445 0.2172; 0.9975 0.1665 0.4684; 0.1609 0.4205 0.4695; 0.0001 0.0050 0.7198; 0.1592 0.2547 0.7290; 0.9996 0.1696 0.9762; 0.1687 0.4229 0.9732; 0.9872 0.5091 0.2105; 0.1633 0.7507 0.2224; 0.9949 0.6658 0.4679; 0.1479 0.9076 0.4726; 0.9961 0.5005 0.7373; 0.1574 0.7449 0.7209; 0.0081 0.6658 0.9760; 0.1560 0.9110 0.9713; 0.3313 0.9985 0.2214; 0.5022 0.2479 0.2306; 0.3320 0.1784 0.4605; 0.5011 0.4199 0.4680; 0.3380 0.9949 0.7225; 0.5099 0.2494 0.7282; 0.3369 0.1767 0.9831; 0.4956 0.4187 0.9779; 0.3435 0.5063 0.2208; 0.5044 0.7463 0.2278; 0.3366 0.6687 0.4657; 0.5055 0.9092 0.4625; 0.3226 0.4989 0.7076; 0.5177 0.7471 0.7244; 0.3375 0.6681 0.9889; 0.5043 0.9033 0.9797; 0.6667 0.0005 0.2345; 0.8320 0.2464 0.2237; 0.6663 0.1672 0.4713; 0.8352 0.4167 0.4640; 0.6686 0.9987 0.7082; 0.8340 0.2503 0.7224; 0.6671 0.1725 0.9766; 0.8319 0.4127 0.9855; 0.6639 0.4908 0.2253; 0.8279 0.7542 0.2256; 0.6688 0.6599 0.4580; 0.8321 0.9157 0.4712; 0.6829 0.5034 0.7233; 0.8355 0.7532 0.7157; 0.6606 0.6516 0.9882; 0.8428 0.9224 0.9706"}}, "run_times": ["one route's r²SCAN+rVV10 relaxations and elastic bands in our DFT code, with starts and steps from PET-MAD (96 atoms): 1,576 s on 8 vCPUs (AMD EPYC 9755).", "a search for paths with PET-MAD, and its r²SCAN+rVV10 saddles in our DFT code, 2 runs (96 atoms): 2,546 to 8,144 s each on 16 vCPUs (AMD EPYC 9755, Intel Xeon 6975P-C).", "r²SCAN+rVV10 single points in our DFT code, with a search for lower electronic states and Bader charges (96 atoms): 1,720 s on 8 vCPUs (AMD EPYC 9755).", "the phases, bands and saddle relaxed again in r²SCAN, in our DFT code, with steps from PET-MAD (96 atoms): 856 s on 8 vCPUs (AMD EPYC 9755).", "r²SCAN single points in our DFT code, with a search for lower electronic states (96 atoms): 1,921 s on 8 vCPUs (AMD EPYC 9755).", "the phases, bands and saddle relaxed again in PBEsol, in our DFT code, with steps from PET-MAD (96 atoms): 843 s on 8 vCPUs (AMD EPYC 9755).", "PBEsol single points in our DFT code, with a search for lower electronic states (96 atoms): 1,055 s on 8 vCPUs (AMD EPYC 9755).", "the phases, bands and saddle relaxed again in LDA, in our DFT code, with steps from PET-MAD (96 atoms): 799 s on 8 vCPUs (AMD EPYC 9755).", "LDA single points in our DFT code, with a search for lower electronic states (96 atoms): 711 s on 8 vCPUs (AMD EPYC 9755).", "HSE06 single points in our DFT code, with a search for lower electronic states (96 atoms): 159 s on one H100.", "r²SCAN+rVV10 single points in our DFT code, with a search for lower electronic states and Berry phases (96 atoms): 1,399 s on 8 vCPUs (AMD EPYC 9755).", "r²SCAN single points in our DFT code, with a search for lower electronic states and Berry phases (96 atoms): 1,018 s on 8 vCPUs (AMD EPYC 9755).", "PBEsol single points in our DFT code, with a search for lower electronic states and Berry phases (96 atoms): 697 s on 8 vCPUs (AMD EPYC 9755).", "LDA single points in our DFT code, with a search for lower electronic states and Berry phases (96 atoms): 878 s on 8 vCPUs (AMD EPYC 9755)."]}